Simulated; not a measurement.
{"formula": "TiF3", "space_group": "C2/c", "property": "magnetic ordering temperature, exchange couplings and magnons", "method": {"name": "r²SCAN+U (U = 1.4 eV on Ti) fit to collinear orders' energies, with a classical Monte Carlo", "program": "The DFT code and UppASD 6.0.2", "known_error": "On oxides and fluorides with a U it was mostly too low, and came within a quarter of the measured ordering temperature for 7 of 9 in our first test but only 1 of 11 in a second, where it gave 0.1 to 2 times the measured one, and it was far too high for a ferromagnetic iodide."}, "notes": ["The couplings are from the energies of collinear orders, with the relaxed crystal held. 17 runs were made, in cells of up to 32 atoms. The k-meshes have 27 to 100 points.", "The Curie–Weiss temperature is much rougher than an ordering temperature, and can have the wrong sign where couplings compete.", "A coupling's neighbours are the number of such pairs that an atom of its first site has, on average.", "With the same couplings, quantum spins S would have mean-field and Curie–Weiss temperatures (S + 1)/S times as large as these classical ones.", "With a U the couplings and magnons may still be too strong. Classical spins order too low, which can hide that in the temperature.", "The remaining notes are on the crystal's structure and ground state.", "In our tests on five chlorides and bromides, the gap in r²SCAN with a U was up to 1.5 eV too narrow. We have tested no fluoride, whose gap may be several eV too narrow.", "r²SCAN+U can choose the wrong magnetic order, or give one to a crystal that really has none.", "A U can give moments to a compound with one d electron that really has none, as it does the metal SrVO₃, and VO₂, whose ions really pair.", "With a U, an order of the d orbitals can distort a crystal far more than it really does."], "structure": {"cell": {"a": 8.956, "b": 5.312, "c": 5.487, "beta": 122.1}, "sites": [["Ti", "4c", 0.25, 0.25, 0], ["F", "4e", 0, 0.6458, 0.25], ["F", "8f", 0.2007, 0.051, 0.2444]], "relaxed_in": "r²SCAN+U (U = 1.4 eV on Ti)", "starting_structure": "a measured one from the Crystallography Open Database"}, "values": {"curie_temperature_K": 29, "mean_field_temperature_K": 41, "curie_weiss_temperature_K": 41, "model_keeps_the_order": true, "magnon_bandwidth_meV": 45, "spin_wave_stiffness_meV_Å2": 49, "exchange_stiffness_pJ_per_m": 0.35, "mean_spins_with_what_they_induce_μB": {"Ti": 1.0}, "chief_couplings": [{"pair": "Ti–Ti", "distance_Å": 3.82, "neighbours": 6, "J_meV": 1.87}, {"pair": "Ti–Ti", "distance_Å": 5.21, "neighbours": 2, "J_meV": -0.07}, {"pair": "Ti–Ti", "distance_Å": 5.58, "neighbours": 2, "J_meV": -0.2}]}, "measured": ["Measured on TiF3 (VF3 type, R-3c): Curie-Weiss temperature -75 K."], "ground_state": {"method": "r²SCAN+U", "program": "dft", "energy_above_hull_meV_per_atom": 0, "magnetic_order": "ferromagnetic"}, "notes_on_the_results": {"notes": ["They are fitted to E = −Σ J e·e over pairs of unit vectors, so a positive J favours parallel spins. There are 7 couplings, out to 5.6 Å, which take in those of longer bonds. Of the couplings, 3 are too small to tell from none, and taken as none. The fit misses the energies by 0.03 meV per spin, where those energies span 11 meV per spin.", "All of one atom's couplings add up to: Ti +10.7 meV.", "In the model this order is stable against every small turn, so no spiral, canting or other order lies lower.", "The magnons are from linear spin-wave theory without anisotropy. Their stiffness is the geometric mean of three principal values that run from 39 to 56 meV Å².", "The remaining notes are on the crystal's structure and ground state.", "The crystal's relaxation began in space group R-3c with 8 atoms in the primitive cell, and didn't keep that symmetry."]}, "run_times": {"this_property": ["r²SCAN+U single point, 15 runs (spin-polarised): from 8 s (16 atoms, 48 k-points) to 66 s (32 atoms, 30 k-points) on 16 vCPUs, summing to 5.5 min.", "r²SCAN+U single point, 2 runs (8 atoms, 100 k-points, spin-polarised): 13 to 17 s each on 4 vCPUs (AMD EPYC).", "UppASD, classical Heisenberg Monte Carlo temperature scan with the model's ground state and spin waves (2 spins and 10 couplings per cell, supercells of some thousands of spins): 26 s on 16 vCPUs (AMD EPYC).", "Together these used 98 vCPU-minutes."]}}